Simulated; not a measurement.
{"formula": "MgAs2Te4", "space_group": "R-3m", "property": "orbital make-up of the electronic states", "method": {"name": "r²SCAN+rVV10, with Löwdin's projections of the states", "program": "our DFT code", "known_error": "In our tests on 61 crystals, our DFT code and VASP agreed within 0.05 eV on a centre and 1 point on a share nine times in ten, but another choice of orbitals often changes a share by 10 to 60% of itself, and typically moves a centre by 0.1 eV, or by 0.3 for an early metal's d and 0.7 for a metal's p."}, "notes": ["Our DFT code projects the states on free atoms' orbitals, made orthogonal by Löwdin's method, and our own script averages over energy, so counts and shares are approximate.", "A shell's centre is the mean energy of the middle 80% of its filled states, over all its element's atoms, and its marks are the means around their 10% and 90% points. Its count includes its share of the bonds, so a formally empty shell has one too.", "Energies are from the valence-band top, and states are counted down to −17 eV. A shell may have gaps between its marks, so its centre is a mean and needn't be a level. Weight in a distant band can pull a mark far out, and the centre too.", "The shares of the highest filled and the lowest empty state are means over any states that are degenerate with them. Those within 0.3 eV can differ, since a flatter band nearby can outweigh that state.", "The rest of the states lies in shells that aren't named, such as most elements' outer s, or in no orbital, as between the atoms. Most metals' empty p shells aren't projected on, so their neighbours' counts and shares take in part of that weight.", "These states are calculated without spin–orbit coupling, which would split Te 5p.", "The remaining notes are on the crystal's structure and ground state.", "Without spin–orbit coupling, a narrow gap in r²SCAN+rVV10 of a compound of Sb, Te, Hg or Tl can be too wide as well as too narrow."], "values": {"filled_shells": {"As 4s": {"electrons_per_atom": 1.9, "centre_eV": -10.59, "lower_mark_eV": -13.5, "upper_mark_eV": -2.8}, "As 4p": {"electrons_per_atom": 2.9, "centre_eV": -4.12, "lower_mark_eV": -9.2, "upper_mark_eV": -2.1}, "Te 5s": {"electrons_per_atom": 1.9, "centre_eV": -10.95, "lower_mark_eV": -12.9, "upper_mark_eV": -7.3}, "Te 5p": {"electrons_per_atom": 4.4, "centre_eV": -2.52, "lower_mark_eV": -5.6, "upper_mark_eV": -0.7}}, "shares_within_0.3_eV_of_the_valence_band_top_percent": {"Te 5p": 83, "As 4s": 11, "As 4p": 3, "Te 5s": 1, "the rest": 3}, "shares_within_0.3_eV_of_the_conduction_band_bottom_percent": {"As 4p": 47, "Te 5p": 29, "Te 5s": 6, "As 4s": 1, "the rest": 16}, "shares_of_the_highest_filled_state_percent": {"Te 5p": 83, "As 4s": 11, "As 4p": 2, "Te 5s": 1, "the rest": 3}, "shares_of_the_lowest_empty_state_percent": {"As 4p": 45, "Te 5p": 25, "Te 5s": 6, "As 4s": 2, "the rest": 22}}, "structure": {"cell": {"a": 4.106, "c": 40.143}, "sites": [["Mg", "3a", 0, 0, 0], ["As", "6c", 0, 0, 0.423], ["Te", "6c", 0, 0, 0.1276], ["Te", "6c", 0, 0, 0.2904]], "relaxed_in": "r²SCAN+rVV10", "starting_structure": "a calculated one from the Alexandria database"}, "ground_state": {"method": "r²SCAN+rVV10", "program": "our DFT code", "energy_above_hull_meV_per_atom": 55, "magnetic_order": "none"}, "run_times": {"this_property": ["Our DFT code, r²SCAN+rVV10 single point with density of states (7 atoms, 8×8×8 k-mesh, 16×16×16 k-mesh for the density of states): 26 s on 16 vCPUs (AMD EPYC)."]}}